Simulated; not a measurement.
{"formula": "MgZn7Se8", "space_group": "F-43m", "property": "point defect", "of": {"defect": "Al on Mg's site"}, "method": {"name": "HSE06 supercell at one k-point, with the atoms relaxed from where r²SCAN left them after a search in PBEsol, and corrected for its size, with r²SCAN's changes of energy in a larger supercell of 128 atoms", "program": "VASP 6.6.1, with our DFT code for the band gap and the permittivities, and pydefect 0.10.1 for the correction", "known_error": "Twenty donors' levels were 0.13 eV from measured ones on average, but the eight deeper than 0.1 eV were 0.3 off and the worst 1.2; those tests had no larger supercell and no relaxation in the hybrid."}, "notes": ["Charges from +1 to −1 were calculated, in a supercell of 64 atoms whose images lie 11.4 Å apart. There, at one mean-value k-point, away from Γ, VASP relaxed eight defect structures with PBEsol, and then, with r²SCAN, the best at each charge that the defect held. A relaxation stops, often at its first step in the second functional, once it is predicted to gain under 4 meV more in the first or 8 meV in the second, and that gain is counted. One that runs out of steps may have up to 50 meV left. The size correction (after Kumagai and Oba) uses a static permittivity of 9.1.", "Only the nearest neighbours are listed, so longer bonds may be left out.", "The remaining notes are on the crystal's structure and ground state.", "The gap in r²SCAN is typically 20 to 30% too narrow, by our tests."], "caution": "Some of these results are doubtful; see the notes after them.", "values": {"host_band_gap_eV": 2.49, "stable_charges": [1, 0], "transition_levels": [{"charges": "+1/0", "above_valence_band_eV": 2.47, "below_conduction_band_eV": 0.02, "kind": "shallow donor"}]}, "structure": {"cell": {"a": 11.402}, "sites": [["Mg", "4a", 0, 0, 0], ["Zn", "4b", 0.5, 0.5, 0.5], ["Zn", "24g", 0, 0.25, 0.25], ["Se", "16e", 0.128, 0.128, 0.128], ["Se", "16e", 0.6251, 0.6251, 0.6251]], "relaxed_in": "r²SCAN", "starting_structure": "an ordered model of a disordered alloy, made by putting other elements into a structure from the Materials Project or the Crystallography Open Database and relaxing it with the learned potential PET-OMat"}, "ground_state": {"method": "r²SCAN", "program": "our DFT code", "energy_above_hull_meV_per_atom": 9, "magnetic_order": "none"}, "notes_on_the_results": {"notes": ["VASP then relaxed the perfect cell and three of the defect's structures in HSE06, on the same lattice. The perfect cell's atoms hardly moved. The valence-band top is the perfect cell's highest level, moved by r²SCAN's step from its k-point to the true top, and the gap of 2.5 eV is HSE06's by our DFT code.", "With r²SCAN, VASP also relaxed the states that are stable or nearly so in a larger supercell, of 128 atoms whose images lie 16.1 Å apart, and corrected them likewise. That changed their energies by +0.03 eV at +1. HSE06 wasn't run in that cell, and its energies at those charges are given the same changes.", "As the Fermi level rises through the gap, the defect's charge goes from +1 to 0. (+1/0) is shallow: no deeper state of its electron was found, and a hydrogen-like model with a calculated band mass of 0.14 free-electron masses binds it by roughly 0.024 eV. No negative state was found to be stable in the gap.", "Counting from the valence-band top, the study from r²SCAN's energies, in the same gap, has (+1/0) shallow, about 0.024 eV from the conduction-band bottom by a hydrogen-like model.", "At a charge of +1, it has 4 Se at 2.40 Å, where Mg had 4 Se at 2.53 Å.", "In HSE06 some of the charge is in a band at a charge of 0, so that state is left out.", "The defect's own relaxation in HSE06 gained 0.01 eV at +1 and 0.04 eV at −1.", "At a charge of −1 the extra electrons spread widely from each of the search's usual starting structures that settled in PBEsol, whose conduction band lies too low. So three distorted starting structures were relaxed again at a k-point where that band lies 0.82 eV higher. The lowest structure that kept those electrons localised was relaxed in r²SCAN at the usual k-point, and kept them there too.", "These further numbers aren't settled. A state at a charge of 0 isn't counted, since some of the charge is in a band. If it is counted, then by HSE06's own states, at +1, 0 and −1, (+1/0) lies 0.55 eV inside the conduction band. The energy of so spread an electron depends on the cell. At its one k-point, the perfect crystal's lowest empty level lies 0.87 eV above the conduction-band bottom, and the electron gains up to 0.09 eV by exchange with itself.", "A shallow level's depth isn't the hybrid's own, since the model takes its mass and permittivity from the study in r²SCAN. HSE06 often makes so wide a gap too narrow, by a few tenths of an eV or, in the widest, by over 2 eV, so levels may lie further from one edge or both than is given, and one just inside the true gap may be missed."]}, "run_times": {"this_property": ["Our DFT code, r²SCAN single point (16 atoms, 3×3×3 k-mesh): 11 s on 4 vCPUs (AMD EPYC).", "Our DFT code, HSE06 single point with band energies (16 atoms, 3×3×3 k-mesh, bands at 1 k-point): 47 s on 16 vCPUs (AMD EPYC).", "Our DFT code, r²SCAN single point with band energies (16 atoms, 4×4×4 k-mesh, bands at 4 k-points): 15 s on 4 vCPUs (AMD EPYC).", "Our DFT code, r²SCAN DFPT Γ-point phonons, permittivity and Born charges with their ground state (16 atoms, 4×4×4 k-mesh, further k-points of its own for the field's response): 81 s on 16 vCPUs (AMD EPYC).", "pydefect, finite-size charge corrections, 11 runs: 2 to 4 s each on 4 vCPUs (AMD EPYC), summing to 32 s.", "Its runs, timed or not, include those on the perfect crystal, and the semilocal search for the defect's structures."]}}